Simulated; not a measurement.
{"formula": "ScTi2NbN4", "space_group": "P2/m", "property": "band gap", "method": {"name": "HSE06, without phonons or spin–orbit coupling", "program": "dft", "known_error": "In our tests HSE06 closed several narrow gaps, of up to 0.3 eV, and an optical one of 0.75 eV. A zero can also be false where the real crystal has a lower symmetry."}, "notes": ["The calculation keeps the crystal's symmetry, so it could miss a gap that needs orbitals or charges to order, or atoms to pair."], "structure": {"cell": {"a": 5.304, "b": 3.057, "c": 5.318, "beta": 109.24}, "sites": [["Sc", "1a", 0, 0, 0], ["Ti", "1e", 0.5, 0.5, 0], ["Ti", "1g", 0.5, 0, 0.5], ["Nb", "1f", 0, 0.5, 0.5], ["N", "2m", 0.2623, 0, 0.7548], ["N", "2n", 0.2618, 0.5, 0.2545]], "relaxed_in": "r²SCAN", "starting_structure": "a calculated one from the Alexandria database"}, "values": {"band_gap_eV": 0.0}, "ground_state": {"method": "r²SCAN", "program": "dft", "energy_above_hull_meV_per_atom": 97, "band_gap_eV": 0.0, "magnetic_order": "none"}, "run_times": {"this_property": ["HSE06 single point with band energies (8 atoms, 180 k-points, bands at 10 k-points): 13 s on 16 vCPUs (AMD EPYC).", "HSE06 single point (8 atoms, 180 k-points): 20 s on 16 vCPUs (Intel Xeon).", "Together these used 8.8 vCPU-minutes."]}}